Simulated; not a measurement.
{"formula": "Na2PbCoO4", "space_group": "I-4", "property": "refractive index and optical absorption", "method": {"name": "r²SCAN+U by independent particles, moved to HSE06's gap, without excitons, local fields, phonons or spin–orbit coupling", "program": "dft", "known_error": "We have no test on magnets, and in our tests on 54 other crystals with direct gaps over 1.2 eV, it missed the refractive index measured below the gap by 3% on average."}, "notes": ["HSE06 can hold up moments and open a false gap in a compound that is really a metal, as many with one d electron or a mixed valence are.", "The onsets share the error of HSE06's gap. In our tests on 44 magnetic insulators of 3d metals, HSE06 missed the measured gap, mostly an edge of absorption, by 0.7 eV on average, and was usually too wide.", "The remaining notes are on the crystal's structure and ground state.", "In our tests on oxides, the gap in r²SCAN with a U missed measured ones by 0.5 eV on average, and was about as often too wide as too narrow.", "r²SCAN+U can choose the wrong magnetic order, or give one to a crystal that really has none."], "caution": "Some of these results are doubtful; see the notes after them.", "structure": {"cell": {"a": 5.55, "c": 7.456}, "sites": [["Na", "2a", 0, 0, 0], ["Na", "2c", 0, 0.5, 0.25], ["Pb", "2b", 0, 0, 0.5], ["Co", "2d", 0, 0.5, 0.75], ["O", "8g", 0.2056, 0.2542, 0.6396]], "relaxed_in": "r²SCAN+U (U = 2.3 eV on Co)", "starting_structure": "a calculated one from the Alexandria database"}, "values": {"refractive_index_at_long_wavelengths": 2.15, "electronic_permittivity": 4.63, "refractive_index_at_589_nm": 2.33, "refractive_index_at_589_nm_by_polarisation": {"across c": 2.47, "along c": 2.03}, "birefringence_at_long_wavelengths": 0.045, "birefringence_at_589_nm": 0.438, "abbe_number": null, "onset_of_direct_absorption_at_1_per_μm_eV": 1.24, "onset_above_band_gap_eV": 0.36, "onset_of_direct_absorption_at_10_per_μm_eV": 2.39, "direct_absorption_at_589_nm_per_μm": 7.1, "efficiency_of_an_ideal_solar_cell_0.5_μm_thick_by_direct_absorption_percent": 20.2}, "ground_state": {"method": "r²SCAN+U", "program": "dft", "energy_above_hull_meV_per_atom": 145, "magnetic_order": "ferromagnetic"}, "notes_on_the_results": {"notes": ["Every transition is moved up by 0.82 eV, which makes the least direct gap 1.22 eV, as in HSE06. The band gap in HSE06 is 0.89 eV, and without a phonon or the flip of a spin nothing is absorbed between the two.", "The transition across r²SCAN+U's least direct gap, at Γ, is weak: its Kane energy 2|p|²/m is 0.76 eV, as a mean over polarisations (0.00 across c and 2.3 along c). The first transition at that point whose mean Kane energy is 1 eV or more lies 0.79 eV higher.", "Some polarisation reaches 1 per μm at 1.22 eV, and at 1.59 eV all of them do, a spread of 0.37 eV. By axis, it is first reached at 1.59 eV across c and 1.22 eV along c.", "Up to 8 eV, the mean ε₂, smoothed by 0.1 eV, has peaks of 3.2 at 2.7 eV, 2.4 at 3.8 eV, 2.8 at 4.4 eV and 3.2 at 7.0 eV.", "Light of 589 nm lies above the direct gap, so the index there is the real part of a complex one, which we haven't tested and which can change fast with the wavelength. The mean index rises by 0.0780 from 656 to 486 nm, for an Abbe number of 17.0, which doesn't count, since the crystal absorbs at or near those wavelengths.", "Sunlight (AM1.5G) offers 52.1 mA/cm² above the band gap of 0.89 eV, of which a film 500 nm thick on a mirror, with no reflection at its front, absorbs 37.2 by direct transitions. With only the radiative loss of a perfect absorber with that gap, a film's efficiency would be 20.2%. That is as uncertain as the absorption near the edge.", "The shift exceeds the gap that it corrects, so the strength of the absorption near the edge is uncertain. Where that absorption is strong, the index is uncertain too, even at long wavelengths. In a magnet one shift for all transitions is crude, and those within an ion's own shell, which colour many such crystals, are missing. If p, d or f levels of Pb form a band edge, spin–orbit coupling mixes them, which can brighten a weak or forbidden transition, though not one that parity forbids, and can shrink the spread between polarisations."]}, "run_times": {"this_property": ["HSE06 single point, 2 runs (8 atoms, 4×4×4 k-mesh, spin-polarised): 23 to 25 s each on 16 vCPUs (Intel Xeon).", "PBEsol+U single point, 2 runs (8 atoms, 3×3×3 k-mesh, spin-polarised): 8 to 10 s each on 4 vCPUs (Intel Xeon).", "PBEsol+U search for the lowest filling of the orbitals (8 atoms, 3×3×3 k-mesh, spin-polarised, light settings): 19 s on 4 vCPUs (Intel Xeon).", "r²SCAN+U single point with independent-particle optics (8 atoms, 8×8×8 k-mesh, 69 bands, k·p interpolation between the k-points, spin-polarised): 2.3 min on 4 vCPUs (Intel Xeon).", "r²SCAN+U single point with independent-particle optics (8 atoms, 8×8×8 k-mesh, 1 k-point for the optics, 15 empty bands, spin-polarised): 1.9 min on 4 vCPUs (Intel Xeon).", "Together these used 32 vCPU-minutes."]}}